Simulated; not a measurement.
{"formula": "LiNb3O8", "space_group": "Cmcm", "property": "point defect", "of": {"defect": "Li on Nb's site", "site": ["Nb", "4c", 0, 0.2596, 0.25]}, "method": {"name": "HSE06 supercell at one k-point, with the atoms held where r²SCAN left them after a search in PBEsol, and corrected for its size", "program": "VASP 6.6.1, with our DFT code for the band gap and the permittivities, and pydefect 0.10.1 for the correction"}, "notes": ["Each charge's spin was chosen at a k-point that splits degenerate levels, and in PBEsol unless another came close there, so a higher one may be the true one. This Li has no valence electron left to give once the defect's charge is −4, so at +2 the further holes are on the host's atoms. Only the nearest neighbours are listed, so longer bonds may be left out.", "In such a compound of Nb, HSE06's gap may be too wide as well as too narrow, and the levels' depths err with it.", "The remaining notes are on the crystal's structure and ground state.", "In a wide-gap oxide of Ti, V, Nb, Ta, Mo or W, the gap in r²SCAN is typically 0 to 15% below the measured edge of absorption, by our tests."], "caution": "Some of these results are doubtful; see the notes after them.", "structure": {"cell": {"a": 3.804, "b": 20.675, "c": 8.832}, "sites": [["Li", "4c", 0, 0.0139, 0.25], ["Nb", "4c", 0, 0.2596, 0.25], ["Nb", "8f", 0, 0.1274, 0.5562], ["O", "4c", 0, 0.788, 0.25], ["O", "4c", 0, 0.9208, 0.25], ["O", "8f", 0, 0.0645, 0.0746], ["O", "8f", 0, 0.2039, 0.0919], ["O", "8f", 0, 0.3469, 0.0909]], "relaxed_in": "r²SCAN", "starting_structure": "a guess, made by putting other elements into another crystal's structure, and relaxing or resizing it with learned potentials"}, "values": {"host_band_gap_eV": 4.15, "stable_charges": null, "transition_levels": [{"charges": "+2/0", "above_valence_band_eV": null, "below_conduction_band_eV": null}, {"charges": "0/-1", "above_valence_band_eV": 2.42, "below_conduction_band_eV": 1.73}, {"charges": "-1/-4", "above_valence_band_eV": null, "below_conduction_band_eV": null}]}, "ground_state": {"method": "r²SCAN", "program": "our DFT code", "energy_above_hull_meV_per_atom": 36, "magnetic_order": "none"}, "notes_on_the_results": {"notes": ["Charges from +2 to −4 were calculated, in a supercell of 72 atoms whose images lie 9.6 Å apart. There, at one mean-value k-point, away from Γ, VASP relaxed 26 defect structures with PBEsol, and then, with r²SCAN, the best at each charge that the defect held. A relaxation stops, often at its first step in the second functional, once it is predicted to gain under 4 meV more in the first or 8 meV in the second, and that gain is counted. One that runs out of steps may have up to 50 meV left. The size correction (after Kumagai and Oba) uses a static permittivity of 7 to 22 by axis. Of two sites it is on the one that is lowest at a charge of −4, by 3.61 eV in PBEsol. Its other charges were started only there, and on another site its levels may differ.", "VASP then ran HSE06 on eight of the defect's structures and on the perfect cell, with the atoms held. Those are the states that were stable in r²SCAN or might become so, and the hybrid hasn't tested any other charge. The valence-band top is the perfect cell's highest level, moved by r²SCAN's step from its k-point to the true top, and the gap of 4.1 eV is HSE06's by our DFT code.", "The study in r²SCAN has these doubts. At a charge of +1, but for the move of the valence-band top to HSE06's, holes are bound hardly more deeply than in the perfect crystal, if at all, and may lie on the host. So that charge isn't counted. The closed shell at a charge of −2 came out unstable beside a stable open one, from whose structure it wasn't started. So a lower form or spin of it may have been missed, and its energy and levels aren't settled. That charge may be the lowest in mid-gap, so the energy there isn't settled. Whether a charge more positive than 0 is stable isn't known, since that turns on an energy that this method can't give. The hybrid ran only on its structures, so a level beside a charge of +1 and −2 isn't settled here either.", "As the Fermi level rises through the gap, the defect's charge seems to go from +2 to 0, then −1, then −4. (+2/0) isn't settled, and came out 0.62 eV above the valence-band top and 3.52 eV below the conduction-band bottom. It takes more than one electron at once (negative U), and there the charge +1 lies 0.13 eV higher. (0/−1) lies 2.42 eV above the valence-band top and 1.73 eV below the conduction-band bottom. (−1/−4) isn't settled, and came out 2.60 eV above the valence-band top and 1.55 eV below the conduction-band bottom. It takes more than one electron at once (negative U), and there the charge −2 lies 0.39 eV higher and −3 lies 0.58 eV higher.", "Counting from the valence-band top, the study from r²SCAN's energies, in the same gap, has (+2/+1) at 0.37 eV; (+1/0) at 0.74 eV; (0/−1) at 2.32 eV; (−1/−4) at 2.49 eV. Not all of that study's levels are settled.", "At a charge of −4, it has 4 O at 1.88 to 2.07 Å, where Nb had 4 O at 1.81 to 1.99 Å. At a charge of −1, with one unpaired electron and 97% of the atoms' spin on two O, it has 6 O at 1.96 to 2.24 Å, where Nb had 6 O at 1.81 to 2.29 Å, and lies 0.4 Å off the site, and one O atom has moved 1.7 Å off its site, and two O have formed a bond of 1.35 Å. At a charge of 0, with two unpaired electrons and 96% of the atoms' spin on two O, it has 4 O at 1.92 to 1.97 Å, where Nb had 4 O at 1.81 to 1.99 Å (of which 2 O are now 2.37 to 2.46 Å away), and lies 0.7 Å off the site, and one O atom has moved 1.3 Å off its site, and two O have formed a bond of 1.23 Å. At a charge of +2, it has 4 O at 1.91 to 2.03 Å, where Nb had 4 O at 1.81 to 1.99 Å (of which 2 O are now 3.36 to 3.38 Å away), and lies 0.7 Å off the site, and 2 O atoms have moved 1.8 Å off their sites, and two O have formed a bond of 1.40 Å.", "At a charge of 0, HSE06 leaves a force of 1.5 eV/Å, net of any in the perfect cell, on an atom, so that state might gain up to some tenths of an eV by relaxing.", "The remaining notes are on the crystal's structure and ground state.", "The crystal lies 36 meV per atom above another structure of this formula, a measured one (COD 9015591) in space group P2_1/c."], "on_the_method": {"known_error": "This sort of defect wasn't checked systematically, but donors' levels deeper than 0.1 eV were 0.3 eV from measured ones on average, and anion vacancies' 0.5 eV."}}, "run_times": {"this_property": ["Our DFT code, r²SCAN single point (24 atoms, 36 k-points): 11 s on 4 vCPUs (AMD EPYC).", "Our DFT code, HSE06 single point with band energies (24 atoms, 36 k-points, bands at 1 k-point): 84 s on 16 vCPUs (AMD EPYC).", "Our DFT code, r²SCAN single point with band energies (24 atoms, 80 k-points, bands at 4 k-points): 22 s on 4 vCPUs (AMD EPYC).", "Our DFT code, r²SCAN DFPT Γ-point phonons, permittivity and Born charges with their ground state (24 atoms, 36 k-points, further k-points of its own for the field's response): 49 s on 16 vCPUs (AMD EPYC).", "pydefect, finite-size charge corrections, 45 runs: 2 to 4 s each on 4 vCPUs, summing to 1.8 min.", "Its runs, timed or not, include those on the perfect crystal, and the semilocal search for the defect's structures."]}}